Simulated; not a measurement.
{"title": "The residual resistivity of amorphous Al3Hf", "composition, at.%": {"Al": 75.0, "Hf": 25.0}, "the perfect crystal": "Al3Hf (D022), I4/mmm (139)", "series": ["The residual resistivity of amorphous Hf–Al", "The residual resistivity of Al3Hf (D022) as it loses its order", "The residual resistivity of amorphous aluminides"], "method": "The Kubo–Greenwood formula, summed by our own script on the levels and velocities of plane-wave PAW DFT in VASP 6.6.1, in r²SCAN, PBEsol and LDA, all on structures that PBEsol relaxed at 400 eV on 2×2×2 k-points. Each method has one self-consistent run on each cell, on 8 other inequivalent k-points, at 400 eV, with a Gaussian smearing of 0.1 eV and the PBE PAW datasets Al and Hf_pv. The runs have no spin, and no moments were tried. A periodic cell conducts perfectly by itself, so each one's conductivity, as a mean over directions, was summed with an added scattering rate η of 0.1 to 0.5 eV (a Lorentzian's half width), and fitted to 1/(ρ + aη) + cη. The result is the cells' mean ρ, and the extrapolation is our own. The atoms are at rest, so it leaves out phonons, as well as grain boundaries, surfaces, spin–orbit coupling and localisation beyond the cell.", "structures found by": "Three glasses of 140 atoms in a cube were quenched on the learned potential PET-MAD-XS, which has no spin, with every mass set to 40 u. Each random packing was held at 4200 K for 4 ps, cooled to 1260 K at a fixed volume, in 20 ps, and then further at zero pressure. The learned potential PET-MAD relaxed its atoms, and PBEsol then relaxed those and its volume. That is a far faster quench than any real one, and a deposited film may be less dense, differently ordered, partly crystalline or of several phases.", "our tests": "We haven't tested the size of the glass's cell, or the speed of its quench.", "lab check": "This method missed its lab check on glasses. r²SCAN (or PBEsol, for one with moments) was off by a factor of 1.5 on average, where our limit for passing is 1.35, against the measured resistivities of 14 amorphous alloys of transition metals with Si, Al or N. It was too low for 12 of them, and sevenfold too low for the richest in Si. It also put two of Ti with Si in the wrong order, among three pairs that differ only in composition. All were of two elements, only one had N, and none had Cu, Ru, Rh, Ir, B, C, O or two transition metals.", "results": {"r²SCAN": {"the residual resistivity, in µΩ·cm": 138, "the same from each cell alone, µΩ·cm": [140, 137, 138], "the same from η of 0.2 to 0.6 eV, µΩ·cm": 138, "states at the Fermi level, per eV and atom": 0.43, "the perfect crystal's states there": 0.27, "energy over the perfect crystal, eV per atom": 0.235}, "PBEsol": {"the residual resistivity, in µΩ·cm": 134, "the same from each cell alone, µΩ·cm": [134, 135, 134], "the same from η of 0.2 to 0.6 eV, µΩ·cm": 134, "states at the Fermi level, per eV and atom": 0.47, "the perfect crystal's states there": 0.3, "energy over the perfect crystal, eV per atom": 0.229}, "LDA": {"the residual resistivity, in µΩ·cm": 135, "the same from each cell alone, µΩ·cm": [134, 136, 134], "the same from η of 0.2 to 0.6 eV, µΩ·cm": 134, "states at the Fermi level, per eV and atom": 0.48, "the perfect crystal's states there": 0.31, "energy over the perfect crystal, eV per atom": 0.234}}, "the methods' range, as % of their mean": 3, "each element's rough share of the states at the Fermi level within the atoms' spheres, in r²SCAN, %": {"Al": 26, "Hf": 74}, "the relaxed cells, in PBEsol": {"density, g/cm³": 6.14, "the perfect crystal's density, g/cm³": 6.36, "swelling over the perfect crystal with as many atoms, % by volume (unsure by 0.5 points or more)": 3.6, "shortest and typical distance from an atom of the first element to the nearest of the second, Å": {"Hf–Hf": [2.9, 3.16], "Hf–Al": [2.6, 2.79], "Al–Al": [2.43, 2.62]}}, "the first cell": {"vectors, Å": [[13.504, 0.0, 0.0], [0.0, 13.504, 0.0], [0.0, 0.0, 13.504]], "atoms, Å": [["Al", 6.09, 11.68, 11.02], ["Al", 1.56, 10.17, 5.27], ["Al", 1.61, 1.66, 3.53], ["Al", 3.82, 5.7, 3.13], ["Al", 3.92, 0.5, 10.4], ["Al", 11.76, 2.62, 6.96], ["Al", 0.48, 1.21, 8.05], ["Al", 10.6, 10.32, 2.66], ["Al", 4.67, 6.39, 5.72], ["Al", 8.54, 8.58, 1.36], ["Al", 11.35, 8.13, 1.52], ["Al", 12.82, 5.99, 0.44], ["Al", 12.94, 9.23, 3.85], ["Al", 4.37, 1.76, 7.81], ["Al", 11.01, 3.74, 1.07], ["Al", 2.26, 3.71, 8.21], ["Al", 8.26, 12.81, 9.14], ["Al", 12.33, 9.73, 8.34], ["Al", 3.72, 3.2, 2.6], ["Al", 2.84, 4.69, 0.18], ["Al", 7.84, 1.61, 4.43], ["Al", 10.87, 5.81, 2.62], ["Al", 10.27, 5.92, 5.72], ["Al", 2.24, 4.74, 10.81], ["Al", 8.21, 5.73, 1.66], ["Al", 0.76, 6.06, 8.75], ["Al", 10.38, 1.81, 4.89], ["Al", 5.55, 12.78, 8.55], ["Al", 8.55, 8.27, 9.17], ["Al", 4.41, 9.53, 8.53], ["Al", 12.97, 6.48, 4.15], ["Al", 1.7, 2.2, 0.97], ["Al", 3.06, 8.47, 6.63], ["Al", 8.48, 5.9, 7.94], ["Al", 9.41, 1.2, 11.08], ["Al", 10.67, 12.09, 10.43], ["Al", 10.61, 4.38, 8.59], ["Al", 5.68, 9.01, 5.77], ["Al", 4.57, 3.63, 9.86], ["Al", 11.19, 1.53, 13.15], ["Al", 10.9, 12.63, 1.21], ["Al", 3.98, 9.7, 3.85], ["Al", 3.46, 12.68, 12.73], ["Al", 6.17, 7.58, 0.26], ["Al", 10.81, 9.03, 10.44], ["Al", 10.77, 3.68, 11.34], ["Al", 13.21, 12.0, 3.35], ["Al", 6.08, 2.7, 5.9], ["Al", 1.62, 6.87, 12.6], ["Al", 0.62, 8.19, 1.32], ["Al", 7.52, 9.66, 3.87], ["Al", 6.23, 0.0, 6.01], ["Al", 6.02, 12.57, 0.11], ["Al", 12.34, 6.05, 11.02], ["Al", 2.97, 8.3, 10.57], ["Al", 5.89, 4.41, 3.9], ["Al", 1.53, 2.09, 10.39], ["Al", 4.58, 1.19, 4.26], ["Al", 5.98, 1.86, 0.2], ["Al", 3.73, 11.2, 1.39], ["Al", 12.46, 8.35, 12.58], ["Al", 7.17, 1.57, 8.14], ["Al", 9.28, 4.01, 3.81], ["Al", 13.18, 12.17, 8.87], ["Al", 9.19, 7.54, 3.76], ["Al", 5.94, 9.78, 1.81], ["Al", 6.03, 3.7, 11.94], ["Al", 6.79, 0.47, 2.3], ["Al", 9.8, 1.72, 8.57], ["Al", 7.56, 5.79, 5.37], ["Al", 10.68, 12.87, 3.89], ["Al", 8.55, 10.54, 10.69], ["Al", 2.52, 1.0, 6.0], ["Al", 11.41, 13.44, 7.71], ["Al", 6.42, 5.88, 9.94], ["Al", 6.92, 10.26, 8.5], ["Al", 5.52, 12.02, 3.56], ["Al", 12.34, 12.6, 12.51], ["Al", 7.35, 3.07, 2.18], ["Al", 0.78, 3.13, 6.01], ["Al", 0.41, 1.12, 12.63], ["Al", 1.41, 4.58, 4.01], ["Al", 1.66, 10.18, 2.47], ["Al", 11.08, 8.74, 5.91], ["Al", 2.84, 12.82, 8.48], ["Al", 3.56, 10.93, 10.64], ["Al", 7.52, 5.72, 12.39], ["Al", 13.13, 3.74, 9.44], ["Al", 4.48, 9.42, 12.74], ["Al", 8.45, 0.13, 13.36], ["Al", 12.97, 10.53, 11.09], ["Al", 1.98, 5.88, 6.38], ["Al", 1.48, 5.99, 1.91], ["Al", 1.3, 12.33, 6.52], ["Al", 6.2, 7.54, 7.91], ["Al", 12.67, 5.28, 6.72], ["Al", 7.32, 10.26, 13.04], ["Al", 8.58, 8.14, 12.01], ["Al", 0.17, 8.21, 10.07], ["Al", 7.27, 11.19, 6.13], ["Al", 0.02, 3.83, 1.85], ["Al", 9.58, 10.79, 5.05], ["Al", 9.64, 6.12, 10.44], ["Al", 6.04, 4.59, 7.62], ["Al", 12.59, 1.21, 2.29], ["Hf", 10.24, 10.23, 13.07], ["Hf", 10.27, 6.18, 13.14], ["Hf", 3.55, 3.72, 5.65], ["Hf", 12.31, 11.3, 5.98], ["Hf", 1.28, 12.76, 1.07], ["Hf", 1.64, 10.22, 8.6], ["Hf", 6.17, 7.28, 3.26], ["Hf", 3.51, 2.28, 12.41], ["Hf", 4.19, 11.45, 6.29], ["Hf", 9.63, 1.42, 2.15], ["Hf", 0.05, 3.8, 12.4], ["Hf", 8.72, 3.43, 6.6], ["Hf", 8.14, 3.66, 9.92], ["Hf", 6.6, 1.07, 10.96], ["Hf", 12.8, 10.53, 0.91], ["Hf", 2.05, 7.61, 4.06], ["Hf", 3.95, 0.57, 1.64], ["Hf", 13.01, 0.67, 5.26], ["Hf", 0.2, 8.02, 6.57], ["Hf", 12.09, 3.75, 4.24], ["Hf", 4.45, 6.21, 11.91], ["Hf", 8.57, 3.11, 13.17], ["Hf", 12.24, 1.14, 10.41], ["Hf", 6.08, 8.63, 10.68], ["Hf", 3.55, 7.99, 1.44], ["Hf", 9.1, 13.39, 6.33], ["Hf", 1.39, 12.71, 10.95], ["Hf", 3.75, 6.27, 8.65], ["Hf", 8.25, 11.65, 1.97], ["Hf", 2.64, 12.48, 3.88], ["Hf", 5.56, 4.84, 1.03], ["Hf", 1.71, 9.91, 12.74], ["Hf", 11.12, 7.21, 8.27], ["Hf", 8.37, 8.34, 6.33], ["Hf", 9.72, 10.69, 7.9]]}, "run_times": ["melting and quenching, on the learned potential PET-MAD-XS, 3 runs (140 atoms): 1,341 to 1,390 s each on 4 vCPUs (AMD EPYC).", "relaxations with the learned potential PET-MAD, and not DFT, 4 runs (140 to 192 atoms): 24 to 84 s each on 4 vCPUs (AMD EPYC, Intel Xeon).", "PBEsol relaxation, in VASP, 4 runs (140 to 192 atoms): 427 to 1,483 s each on 32 vCPUs (AMD EPYC).", "r²SCAN single point with optical matrix elements, in VASP, 6 runs (140 to 192 atoms): 597 to 1,660 s each on 32 vCPUs (AMD EPYC).", "PBEsol single point with optical matrix elements, in VASP, 6 runs (140 to 192 atoms): 598 to 924 s each on 32 vCPUs (AMD EPYC, Intel Xeon).", "LDA single point with optical matrix elements, in VASP, 6 runs (140 to 192 atoms): 700 to 1,000 s each on 32 vCPUs (AMD EPYC)."]}